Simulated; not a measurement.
{"formula": "Y4MgRh5", "space_group": "P4/mmm", "property": "orbital make-up of the electronic states", "method": {"name": "r²SCAN, with Löwdin's projections of the states", "program": "our DFT code", "known_error": "In our tests on 61 crystals, our DFT code and VASP agreed within 0.05 eV on a centre and 1 point on a share nine times in ten, but another choice of orbitals often changes a share by 10 to 60% of itself, and typically moves a centre by 0.1 eV, or by 0.3 for an early metal's d and 0.7 for a metal's p."}, "notes": ["Our DFT code projects the states on free atoms' orbitals, made orthogonal by Löwdin's method, and our own script averages over energy, so counts and shares are approximate.", "A shell's centre is the mean energy of the middle 80% of its filled states, over all its element's atoms, and its marks are the means around their 10% and 90% points. Its count includes its share of the bonds, so a formally empty shell has one too.", "Energies are from the Fermi level, and states are counted down to −12 eV, or −17 for Y 4d. A shell may have gaps between its marks, so its centre is a mean and needn't be a level. Weight in a distant band can pull a mark far out, and the centre too.", "Densities of states are of both spins, and are converged to about 5%, except beside narrow peaks and in dips. Those at the Fermi level are averaged over about 0.1 eV, so beside a steep edge they take in its tail.", "The rest of the states lies in shells that aren't named, such as most elements' outer s, or in no orbital, as between the atoms. Most metals' empty p shells aren't projected on, so their neighbours' counts and shares take in part of that weight.", "The d shell of Y is wide enough to take in part of the neighbours' states, so its weight in the filled states and at the Fermi level can be too high."], "structure": {"cell": {"a": 3.372, "c": 16.635}, "sites": [["Y", "2g", 0, 0, 0.1878], ["Y", "2g", 0, 0, 0.396], ["Mg", "1a", 0, 0, 0], ["Rh", "1d", 0.5, 0.5, 0.5], ["Rh", "2h", 0.5, 0.5, 0.0881], ["Rh", "2h", 0.5, 0.5, 0.2936]], "relaxed_in": "r²SCAN", "starting_structure": "a calculated one from the Alexandria database"}, "values": {"filled_shells": {"Y 4d": {"electrons_per_atom": 2.0, "centre_eV": -2.47, "lower_mark_eV": -3.7, "upper_mark_eV": -0.7}, "Rh 4d": {"electrons_per_atom": 8.5, "centre_eV": -2.32, "lower_mark_eV": -3.4, "upper_mark_eV": -1.2}}, "states_at_the_fermi_level_per_eV_per_atom": 0.32, "mean_states_per_eV_per_atom_in_ranges_from_the_fermi_level": {"−1.5 to 0 eV": 0.7, "−0.3 to 0 eV": 0.33, "0 to 0.3 eV": 0.3, "0 to 1.5 eV": 0.5}, "shares_at_the_fermi_level_percent": {"Rh 4d": 42, "Y 4d": 33, "the rest": 25}, "states_at_the_fermi_level_per_eV_per_atom_of_its_element": {"Y 4d": 0.26, "Rh 4d": 0.27}}, "ground_state": {"method": "r²SCAN", "program": "our DFT code", "energy_above_hull_meV_per_atom": 15, "magnetic_order": "none"}, "notes_on_the_results": {"notes": ["Within 1.5 eV of the Fermi level the density of states, per eV and atom and averaged over about 0.1 eV, is highest (1.46) at −1.25 eV. Within 1.5 eV of the Fermi level it is lowest (0.26) at +0.15 eV."]}, "run_times": {"this_property": ["Our DFT code, r²SCAN single point with density of states (10 atoms, 363 k-points, 1,444-point k-mesh for the density of states): 18 s on 16 vCPUs (AMD EPYC)."]}}